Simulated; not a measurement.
{"formula": "Mg3Ni5O8", "space_group": "R-3m", "property": "Bader charges", "method": {"name": "r²SCAN+U (U = 2.4 eV on Ni), with Bader's analysis of the density", "program": "our DFT code", "known_error": "In our tests on over 100 crystals, our DFT code's and VASP's mean charges of an element differed by 0.01 e in the median, and by about 0.3 e at most, in perchlorates, where our DFT code's match a calculation with all the electrons."}, "notes": ["Sites are numbered by element in the order of the structure's list, and are given only where an element's atoms differ by 0.05 e or more.", "A Bader charge is not an oxidation state: in a salt it's usually smaller, and in an alloy it also counts how the atoms share the space.", "Our own script averages the atoms' charges, and gives any maximum of the density on a bond between two like atoms of a non-metal or metalloid to those atoms.", "The remaining notes are on the crystal's structure and ground state.", "In our tests on oxides of divalent Mn or Ni, the gap in r²SCAN with a U was mostly too narrow, by up to 1.8 eV.", "r²SCAN+U can choose the wrong magnetic order, or give one to a crystal that really has none."], "values": {"mean_charges_e": {"Mg": 1.75, "Ni": 1.28, "O": -1.46}, "charges_of_unlike_sites_e": {"O1": -1.51, "O2": -1.44}, "mean_basin_volumes_Å3": {"Mg": 4.4, "Ni": 8.5, "O": 11.5}}, "structure": {"cell": {"a": 5.945, "c": 14.472}, "sites": [["Mg", "9d", 0.5, 0, 0.5], ["Ni", "3a", 0, 0, 0], ["Ni", "3b", 0, 0, 0.5], ["Ni", "9e", 0.5, 0, 0], ["O", "6c", 0, 0, 0.2488], ["O", "18h", 0.1662, 0.8338, 0.0838]], "relaxed_in": "r²SCAN+U (U = 2.4 eV on Ni)", "starting_structure": "a calculated one from the Alexandria database"}, "ground_state": {"method": "r²SCAN+U", "program": "our DFT code", "energy_above_hull_meV_per_atom": 9, "magnetic_order": "ferrimagnetic"}, "run_times": {"this_property": ["Our DFT code, r²SCAN+U single point with Bader charges (16 atoms, 7×7×7 k-mesh, spin-polarised): 17 s on 16 vCPUs (AMD EPYC)."]}}